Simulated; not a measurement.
{"formula": "AgI", "space_group": "P6_3mc", "property": "the elastic constants, and the bulk, shear and Young's moduli", "method": {"name": "small strains, starting from the crystal as relaxed in rVV10", "program": "VASP 6.6.1", "run_in": "rVV10", "as_run": ["VASP strained the relaxed crystal, in rVV10."], "in_general": "The cell is strained slightly along each independent direction, its atoms are relaxed, and the elastic constants are read from the stresses, in the ground state's own method and magnetic order. The moduli are Hill's means for a dense polycrystal at 0 K. They say how a perfect crystal gives at first, and nothing of when it yields or breaks. Our DFT code, VASP or ABINIT gives the forces and stresses, and our own scripts fit the constants to them. Outside our DFT code they also relax the atoms, and they correct VASP's stress for its cutoff."}, "notes": ["VASP strained the relaxed crystal, in rVV10."], "values": {"bulk_modulus_in_GPa": 30, "shear_modulus_in_GPa": 4, "Young's_modulus_in_GPa": 12}, "structure": {"cell": {"a": 4.668, "c": 7.671}, "sites": [["Ag", "2b", "1/3", "2/3", 0], ["I", "2b", "1/3", "2/3", 0.3733]], "relaxed_in": "rVV10", "starting_structure": "a measured one from the Crystallography Open Database"}, "notes_on_the_results": {"notes": ["Elastic constants in GPa (atoms relaxed under strains of about 1%, x along a and y in the plane of a and b): C₁₁ = 34.8, C₁₂ = 27.1, C₁₃ = 25.5, C₃₃ = 41.0, C₄₄ = 3.3.", "A polycrystal, by Hill's mean: bulk modulus 29.6 GPa, shear modulus 4.1 GPa, Young's modulus 11.7 GPa, Poisson's ratio 0.43."]}, "run_times": {"this_calculation": ["The learned potential PET-OMat, finite-difference Hessian to precondition DFT's relaxation, 5 runs (4 atoms): 8 to 9 s each on 4 vCPUs (Intel Xeon), summing to 41 s.", "VASP, rVV10 relaxation in a fixed cell for the elastic constants, 5 runs (4 atoms, 144 k-points): from 55 s (2 steps) to 2.8 min (3 steps) on 16 vCPUs, summing to 9.4 min.", "Together these used 2.5 vCPU-hours."]}}